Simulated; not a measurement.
{"formula": "RbGeBr3", "space_group": "Pna2_1", "property": "Seebeck coefficient against doping and temperature", "of": {"carriers": "holes"}, "method": {"name": "Boltzmann equation at a constant relaxation time, on HSE06's bands with spin–orbit coupling, as our own script fitted them to its levels and r²SCAN's", "program": "The DFT code and BoltzTraP2 26.3.1", "known_error": "In our only tests with gaps over 1 eV in r²SCAN, on three oxides and TiCoSb, whose gaps reach 2.2 eV, it fell short of all 14 measured coefficients, typically by a third. Our checks add no k-points between the lines that a note describes, so a value can occasionally be off by several times what they show, above all where many bands cross near an edge, as in a supercell."}, "notes": ["Each mass is that of one parabolic band with as many holes and the same conductivity or Seebeck coefficient.", "The values without an axis are for grains of all orientations side by side.", "While one sign of carrier conducts, the coefficient depends on how the relaxation time changes with energy, and not on its length. The second set of values has scattering in proportion to the density of states, which in doped crystals missed measurements by more, nearly always falling short, and sometimes had the wrong sign.", "The highest power factor is sought among the dopings of 10¹⁷ to 10²¹ per cm³ that give the coefficient the carriers' own sign, and leave the Fermi level within 0.5 eV of the gap.", "Doping only moves the Fermi level in the static crystal's bands, which is crude at 10²¹ per cm³. Phonon drag and polarons are left out, and whether the crystal can be so doped or so heated isn't calculated.", "The remaining notes are on the crystal's structure and ground state.", "The gap of a halide in r²SCAN+rVV10 is typically 25 to 35% too narrow, by our tests."], "caution": "Some of these results are doubtful; see the notes after them.", "structure": {"cell": {"a": 8.187, "b": 7.407, "c": 11.17}, "sites": [["Rb", "4a", 0.0911, 0.0395, 0], ["Ge", "4a", 0.0338, 0.5184, 0.2303], ["Br", "4a", 0.0065, 0.5799, 0.0082], ["Br", "4a", 0.1816, 0.8089, 0.2832], ["Br", "4a", 0.2051, 0.8307, 0.7104]], "relaxed_in": "r²SCAN+rVV10", "starting_structure": "a measured one from the Crystallography Open Database"}, "values": {"net_doping_per_cm3": [1e+18, 1e+19, 1e+20, 1e+21], "seebeck_coefficient_microvolt_per_K": {"300 K": [348, 164, 49, null], "600 K": [442, 249, 95, null], "900 K": [500, 305, 136, null]}, "seebeck_coefficient_with_scattering_by_density_of_states_microvolt_per_K": {"300 K": [299, 120, 20, null], "600 K": [385, 194, 46, null], "900 K": [436, 242, 74, null]}, "seebeck_coefficient_by_axis_microvolt_per_K": {"a": {"300 K": [348, 164, 48, null], "600 K": [441, 249, 94, null], "900 K": [500, 305, 135, null]}, "b": {"300 K": [348, 165, 49, null], "600 K": [442, 250, 95, null], "900 K": [501, 306, 136, null]}, "c": {"300 K": [348, 164, 49, null], "600 K": [442, 249, 95, null], "900 K": [501, 306, 136, null]}}, "conductivity_over_relaxation_time_1e18_per_ohm_m_s": {"300 K": [0.083, 0.81, 6.7, null], "600 K": [0.076, 0.75, 6.4, null], "900 K": [0.069, 0.68, 6.0, null]}, "conductivity_over_relaxation_time_by_axis_1e18_per_ohm_m_s": {"a": {"300 K": [0.08, 0.77, 6.4, null], "600 K": [0.073, 0.71, 6.1, null], "900 K": [0.066, 0.65, 5.7, null]}, "b": {"300 K": [0.073, 0.71, 5.9, null], "600 K": [0.067, 0.66, 5.7, null], "900 K": [0.061, 0.6, 5.3, null]}, "c": {"300 K": [0.097, 0.94, 7.8, null], "600 K": [0.089, 0.87, 7.5, null], "900 K": [0.081, 0.8, 7.0, null]}}, "fermi_level_below_the_valence_band_top_eV": {"300 K": [-0.04, 0.04, 0.21, null], "600 K": [-0.14, -0.01, 0.2, null], "900 K": [-0.26, -0.07, 0.17, null]}, "conductivity_mass_in_electron_masses": {"300 K": [0.34, 0.35, 0.42, null], "600 K": [0.37, 0.38, 0.44, null], "900 K": [0.41, 0.41, 0.47, null]}, "seebeck_mass_in_electron_masses": {"300 K": [0.32, 0.32, 0.35, null], "600 K": [0.33, 0.34, 0.36, null], "900 K": [0.35, 0.35, 0.38, null]}, "highest_power_factor_over_relaxation_time_1e10_W_per_m_K2_s": {"300 K": 2.2, "600 K": 6.1, "900 K": 11}, "doping_at_that_power_factor_per_cm3": {"300 K": 2e+19, "600 K": 5e+19, "900 K": 1e+20}, "seebeck_coefficient_at_that_power_factor_microvolt_per_K": {"300 K": 136, "600 K": 135, "900 K": 131}, "gap_of_these_bands_eV": 2.45}, "ground_state": {"method": "r²SCAN+rVV10", "program": "dft", "energy_above_hull_meV_per_atom": 0, "magnetic_order": "none"}, "notes_on_the_results": {"notes": ["The bands are r²SCAN's, corrected by a fit to HSE06's own levels at 35 k-points. Near the edges the fit misses a point that is left out of it by about 1 meV, on average.", "The bands have a gap of 2.45 eV, against a gap of 2.08 eV in r²SCAN with spin–orbit coupling.", "Within 0.3 eV of their top, the valence bands have maxima at Γ (one valley).", "The sums count the calculated bands' states within 1.2 eV of the band edges, with BoltzTraP2's limit on the Fermi function's argument (fd._FD_XMAX) set to 60. For the second set, our script finds the mean squared velocity at each energy in bins of 0.005 meV, on up to eight randomly shifted k-meshes.", "BoltzTraP2 interpolated the bands from 553 k-points that symmetry leaves distinct, and misses further points near the edges by about 1 meV. The crystal's lattice planes lie up to 11.2 Å apart, so each k-point near a band edge was put on a line of 12 across the zone, at right angles to those planes. As a check, the sums were repeated with lines of half as many, and with a Fourier series that is smoother from one line to the next, each time with other random shifts. That changes the given tables of Seebeck coefficients and conductivities by 2% or less, with a coefficient's size taken as at least 86 μV/K and at most 500.", "A null Seebeck coefficient at one doping is where the Fermi level would lie over 0.5 eV beyond the gap, which wasn't calculated."]}, "run_times": {"this_property": ["r²SCAN single point (20 atoms, 18 k-points): 22 s on 4 vCPUs (AMD EPYC).", "r²SCAN single point (20 atoms, 72 k-points): 15 s on 16 vCPUs (AMD EPYC).", "r²SCAN single point with band energies, 2 runs (20 atoms, 18 k-points): 13 s (bands at 19 k-points) and 25 s (bands at 60 k-points) on 16 vCPUs (AMD EPYC).", "r²SCAN single point with band energies, 2 runs (20 atoms, 18 k-points, bands at 8 k-points): 28 to 30 s each on 4 vCPUs (AMD EPYC).", "r²SCAN+SOC single point with band energies, 6 runs (20 atoms, 18 k-points): from 40 s (bands at 5 k-points) to 4.8 min (bands at 84 k-points) on 16 vCPUs (Intel Xeon), summing to 15 min.", "Gaussian-process model of a hybrid's correction to the bands, 3 runs: 2 s each on 4 vCPUs (AMD EPYC), summing to 6 s.", "HSE06+SOC single point with band energies, 4 runs (20 atoms, 8 k-points, light settings): from 3.3 min to 5.3 min (both of those: bands at 9 k-points) on 32 vCPUs, summing to 17 min.", "r²SCAN+SOC single point with band energies, 5 runs (20 atoms, 18 k-points, bands at 76 k-points): 2.9 to 8.5 min each on 16 vCPUs (Intel Xeon), summing to 21 min.", "BoltzTraP2, band interpolation and Boltzmann transport, 3 runs (20 atoms, 18 bands): from 12 s to 14 s (both of those: 553 irreducible k-points) on 4 vCPUs (AMD EPYC), summing to 39 s.", "BoltzTraP2, band interpolation and search for valleys (20 atoms, 18 bands, 179 irreducible k-points): 3 s on 4 vCPUs (AMD EPYC).", "Together these used 19 vCPU-hours."]}}